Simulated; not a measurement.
{"formula": "WN2", "space_group": "Fd-3m", "property": "point defect", "of": {"defect": "O on N's site"}, "method": {"name": "DD-RSH-CAM supercell at one k-point, with the atoms held where r²SCAN left them after a search in PBEsol, and corrected for its size", "program": "VASP 6.6.1, with our DFT code for the band gap and the permittivities, and pydefect 0.10.1 for the correction", "known_error": "Seventeen donors' levels were 0.19 eV from measured ones on average, but the six deeper than 0.1 eV were 0.4 off and the worst 1.7."}, "notes": ["Charges from +1 to −1 were calculated, in a supercell of 48 atoms whose images lie 12.0 Å apart. There, at one mean-value k-point, away from Γ, VASP relaxed nine defect structures with PBEsol, and then, with r²SCAN, the best at each charge that the defect held. A relaxation stops, often at its first step in the second functional, once it is predicted to gain under 4 meV more in the first or 8 meV in the second, and that gain is counted. One that runs out of steps may have up to 50 meV left. The size correction (after Kumagai and Oba) uses a static permittivity of 24.", "Only the nearest neighbours are listed, so longer bonds may be left out.", "A shallow level's depth isn't the hybrid's own, since the model takes its mass and permittivity from the study in r²SCAN."], "caution": "Some of these results are doubtful; see the notes after them.", "structure": {"origin_choice": 2, "cell": {"a": 8.504}, "sites": [["W", "8a", 0.125, 0.125, 0.125], ["N", "16c", 0, 0, 0]], "relaxed_in": "r²SCAN", "starting_structure": "a calculated one from the Materials Project"}, "values": {"host_band_gap_eV": 1.81, "stable_charges": [1, 0], "further_charges_may_be_stable": true, "transition_levels": [{"charges": "+1/0", "above_valence_band_eV": 1.81, "below_conduction_band_eV": 0.0, "kind": "shallow donor"}]}, "ground_state": {"method": "r²SCAN", "program": "our DFT code", "energy_above_hull_meV_per_atom": 166, "magnetic_order": "none"}, "notes_on_the_results": {"notes": ["VASP then ran DD-RSH-CAM on three of the defect's structures and on the perfect cell, with the atoms held. Those are the states that were stable in r²SCAN or might become so, and the hybrid hasn't tested any other charge. The valence-band top is the perfect cell's highest level, moved by r²SCAN's step from its k-point to the true top, and the gap of 1.8 eV is DD-RSH-CAM's by our DFT code. These values leave out spin–orbit coupling, which narrows the ground state's gap by 0.05 eV. DD-RSH-CAM's share of exact exchange falls from 100% at short range to 12% at long range, which is the inverse of the crystal's electronic permittivity, and is half way between at 0.5 Å. Where a band edge is made of d levels whose shell isn't full, DD-RSH-CAM's gap can be far too wide: by 1 to 3 eV in the monoxides from MnO to NiO (Liu et al., 2020, J. Phys.: Condens. Matter 32, 015502). In our tests it is 0.7 eV too wide in TiO₂, whose shell is empty, and in LiCoO₂, whose cobalt has no moment, it is 6.5 eV where HSE06 gives 4.2.", "As the Fermi level rises through the gap, the defect's charge goes from +1 to 0. (+1/0) is shallow: no deeper state of its electron was found, and a hydrogen-like model with a calculated band mass of 0.23 free-electron masses binds it by under 0.01 eV. No negative state was found to be stable in the gap (though the crossing (+1/−1) lies only 0.35 eV inside the conduction band).", "Counting from the valence-band top, the study from r²SCAN's energies, in HSE06's gap of 1.4 eV, has (+1/0) shallow, under 0.01 eV from the conduction-band bottom by a hydrogen-like model.", "At a charge of +1, it has 2 W at 1.87 Å, where N had 2 W at 1.84 Å, and lies 0.3 Å off the site.", "At a charge of −1 the extra electrons spread widely from each of the search's usual starting structures that settled in PBEsol, whose conduction band lies too low. So two distorted starting structures were relaxed again at a k-point where that band lies 0.29 eV higher. None gave a settled structure with those electrons localised in the gap. A DX centre isn't ruled out.", "The remaining notes are on the crystal's structure and ground state.", "The crystal's relaxation moved far from the starting structure.", "The crystal's relaxation began in space group I-42d with 6 atoms in the primitive cell, and ended within 0.03 Å of the higher symmetry of space group Fd-3m.", "Another structure of this formula, one from the Materials Project in space group P6_3/mmc, lies 59 meV per atom below the crystal.", "At its size, the gap in r²SCAN is typically 20 to 40% too narrow, by our tests, and can be under half the real one."]}, "run_times": {"this_property": ["Our DFT code, r²SCAN DFPT permittivity and Born charges with their ground state (6 atoms, 5×5×5 k-mesh, 8×8×8 k-mesh for the density and further k-points of its own for the field's response): 1.9 min on 4 vCPUs (AMD EPYC).", "Our DFT code, RPA@r²SCAN dielectric matrix at one q-point with its ground state (6 atoms, 4 k-points, 641 empty bands, 150 eV screening cutoff): 8 s on 16 vCPUs (AMD EPYC).", "Our DFT code, DD-RSH-CAM single point (6 atoms, 5×5×5 k-mesh): 28 s on 16 vCPUs (AMD EPYC).", "Our DFT code, DD-RSH-CAM's screened stand-in single point with band energies (6 atoms, 5×5×5 k-mesh, bands at 1 k-point): 32 s on 16 vCPUs (AMD EPYC).", "Our DFT code, r²SCAN single point (6 atoms, 6×6×6 k-mesh): 8 s on 4 vCPUs (AMD EPYC).", "Our DFT code, HSE06 single point with band energies (6 atoms, 5×5×5 k-mesh, bands at 1 k-point): 33 s on 16 vCPUs (AMD EPYC).", "Our DFT code, HSE06 single point (6 atoms, 5×5×5 k-mesh): 28 s on 16 vCPUs (AMD EPYC).", "Our DFT code, r²SCAN single point with band energies (6 atoms, 5×5×5 k-mesh, bands at 4 k-points): 5 s on 4 vCPUs (AMD EPYC).", "Our DFT code, r²SCAN DFPT Γ-point phonons, permittivity and Born charges with their ground state (6 atoms, 5×5×5 k-mesh, 8×8×8 k-mesh for the density and further k-points of its own for the field's response): 36 s on 16 vCPUs (AMD EPYC).", "pydefect, finite-size charge corrections, 11 runs: 2 to 3 s each on 4 vCPUs, summing to 26 s.", "Its runs, timed or not, include those on the perfect crystal, and the semilocal search for the defect's structures."]}}